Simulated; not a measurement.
{"formula": "PuTi2O6", "space_group": "C2/m", "property": "band gap", "method": {"name": "HSE06, without phonons or spin–orbit coupling", "program": "dft", "known_error": "We have no test on such magnets, and in our tests on four magnetic dioxides of actinides HSE06 missed the measured gap by 0.3 eV on average."}, "notes": ["The least direct gap is taken within one spin.", "Spin–orbit coupling, which is left out, splits a partly filled f shell, and may change this gap markedly.", "Coordinates of k are in the reciprocal axes of the conventional cell.", "The remaining notes are on the crystal's structure and ground state.", "A partly filled 5f shell has several states in r²SCAN, and a calculation can end in one that is up to 0.1 eV per atom above the lowest, with another gap and another ranking of the magnetic orders.", "r²SCAN puts the filled 5f levels of plutonium too high and the empty ones too low, so the real gap may be much wider than r²SCAN's, as it was by 1.5 to 2 eV in our tests of three dioxides.", "r²SCAN can choose the wrong magnetic order, or give one to a crystal that really has none."], "caution": "The crystal's structure or ground state is in some doubt; see the notes after the results.", "structure": {"cell": {"a": 9.836, "b": 3.751, "c": 6.91, "beta": 119.43}, "sites": [["Pu", "2a", 0, 0, 0], ["Ti", "4i", 0.1775, 0, 0.6121], ["O", "4i", 0.0235, 0, 0.6926], ["O", "4i", 0.2765, 0, 0.4], ["O", "4i", 0.3509, 0, 0.8987]], "relaxed_in": "r²SCAN", "starting_structure": "a calculated one from the Open Quantum Materials Database"}, "values": {"band_gap_eV": 3.04, "gap_type": "indirect", "valence_top_at": "Γ", "conduction_bottom_at": "zone-boundary point k = (0.5, 0.5, −0.5)", "least_direct_gap_eV": 3.25, "least_direct_gap_at": "zone-boundary point k = (0, 0, 0.5)", "band_gap_with_spin_orbit_eV": null}, "ground_state": {"method": "r²SCAN", "program": "dft", "energy_above_hull_meV_per_atom": 0, "band_gap_eV": 1.11, "band_gap_with_spin_orbit_eV": 1.04, "magnetic_order": "ferromagnetic"}, "notes_on_the_results": {"notes": ["Both edges belong to the majority spin.", "HSE06 with spin–orbit coupling isn't set up here for magnets. The change that the coupling makes in r²SCAN would leave a gap of 2.97 eV, but what it does to this partly filled shell there needn't hold in HSE06.", "The remaining notes are on the crystal's structure and ground state.", "Learned potentials relaxed some other structures of this formula and put them higher, and DFT didn't calculate them, so one may still be lower.", "The ground state's moments on plutonium are the spins alone, without the orbital moments that spin–orbit coupling brings. The real moments on plutonium, and their order, may be quite different, or they may vanish."]}, "run_times": {"this_property": ["HSE06 single point with band energies, 2 runs (9 atoms, 81 k-points, spin-polarised): 3.5 min (bands at 9 k-points) and 4.3 min (bands at 8 k-points) on 16 vCPUs (Intel Xeon).", "PBEsol+U single point, 2 runs (9 atoms, 30 k-points, spin-polarised): 11 to 13 s each on 4 vCPUs (Intel Xeon).", "PBEsol+U search for the lowest filling of the orbitals (9 atoms, 30 k-points, spin-polarised, light settings): 40 s on 4 vCPUs (Intel Xeon).", "Together these used 2.2 vCPU-hours."]}}